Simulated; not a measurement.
{"formula": "LaTa3O9", "space_group": "C2/m", "property": "doping limits", "method": {"name": "r²SCAN supercells of the charged native defects, at one k-point, corrected for their size, and set against HSE06's band edges", "program": "VASP 6.6.1, with our DFT code for the band edges and the permittivity, and pydefect 0.10.1 for the correction", "known_error": "Where two crystals' limits differed by 0.75 eV or more, the one with the lower value had reached the higher measured carrier density in 26 of 26 p-type pairs, mostly against three oxides, and 36 of 47 n-type ones, and in wide gaps the limits can be too hopeful by 0.7 eV or more."}, "notes": ["The limits are from vacancies of La, Ta and O; interstitial La, Ta and O; the antisites O on La, O on Ta, La on O, Ta on O, Ta on La and La on Ta. Of the sites of O, only three were calculated. Net charges are in brackets, with any spin. With its electrons paired, each is taken at its usual charges, or, if it has none, at growing charges of both signs, up to one that is too great for it, and beyond 4 only as far as its ions' full charges lead. Unpaired electrons are tried where one of those states has a level for them. A listed state needn't be the defect's stable one anywhere in the gap, and at a high charge may include carriers that the host traps beside it. The supercell has 78 atoms, and its images lie 9.7 Å apart. There, at one mean-value k-point, away from Γ, VASP relaxed 102 defect structures with PBEsol, and then, with r²SCAN, each defect's best at each charge that it held. A relaxation stops, often at its first step in the second functional, once it is predicted to gain under 4 meV more in the first or 8 meV in the second, and that gain is counted. One that runs out of steps may have up to 50 meV left. The size correction (after Kumagai and Oba) uses a static permittivity of 58 to 131 by axis.", "A limit is the Fermi level at which the first of these native defects costs nothing, and says nothing of whether a dopant dissolves or is shallow.", "The remaining notes are on the crystal's structure and ground state.", "The gap in r²SCAN is typically 20 to 30% too narrow, by our tests."], "caution": "Some of these results are doubtful; see the notes after them.", "structure": {"cell": {"a": 16.651, "b": 5.541, "c": 9.689, "beta": 125.02}, "sites": [["La", "4i", 0.1681, 0, 0.0008], ["Ta", "4i", 0.0846, 0, 0.2518], ["Ta", "4i", 0.2473, 0, 0.734], ["Ta", "4i", 0.424, 0, 0.26], ["O", "2a", 0, 0, 0], ["O", "2d", 0, 0.5, 0.5], ["O", "4i", 0.1656, 0, 0.4963], ["O", "4i", 0.3248, 0, 0.0004], ["O", "8j", 0.0091, 0.2406, 0.7673], ["O", "8j", 0.165, 0.2412, 0.233], ["O", "8j", 0.1734, 0.2495, 0.7703]], "relaxed_in": "r²SCAN", "starting_structure": "a calculated one from the Materials Project"}, "values": {"host_band_gap_eV": 3.79, "p_type_limit_above_valence_band_eV": 2.42, "n_type_limit_below_conduction_band_eV": null, "growth_for_these_limits": "the best for each doping"}, "ground_state": {"method": "r²SCAN", "program": "our DFT code", "energy_above_hull_meV_per_atom": 16, "magnetic_order": "none"}, "notes_on_the_results": {"notes": ["Aligned by the mean electrostatic potential, HSE06's valence-band top lies 0.70 eV below r²SCAN's, and its conduction-band bottom 0.26 eV above r²SCAN's, whose gap is 2.83 eV with the supercell's settings. These values leave out spin–orbit coupling, which narrows the ground state's gap by 0.05 eV. HSE06 can make a gap this wide too narrow, and both limits too hopeful. In our tests the limits were up to 0.7 eV too hopeful in main-group oxides and nitrides, and the gaps fell shortest in salts, while those of titanates and a tantalate were about right. The chemical potentials are bounded by the crystal's competing phases, calculated in our DFT code with r²SCAN at 0 K, and by O₂ at 1000 K and 1 bar, with free energies from CODATA and the NIST-JANAF tables. Any lower form of its own formula is ignored. These energies put the crystal 8 meV per atom above its competing phases of other formulas, which is within the functional's error, so it is taken as level with them, which narrows the chemical potentials' range or fixes them.", "p-type limit: 2.42 eV, counted from the valence-band top into the gap. With the Fermi level there, interstitial La (3+) costs nothing. This is with chemical potentials, counted from the elements at 0 K, of −8.54 eV for La, −8.19 eV for Ta and −1.10 eV for O, in equilibrium with O₂ gas at 1000 K and 1 bar, solid LaTa₇O₁₉ from the Materials Project and solid LaTaO₄ from the Materials Project.", "In that growth, with the Fermi level at the valence-band top, the formation energies, in the order in which the donors would pin it, are −7.26 eV for interstitial La (3+), −10.34 eV for La on O (5+), −3.28 eV for the O vacancy (2+), −11.35 eV for Ta on O (7+), −7.41 eV for interstitial Ta (5+), −5.86 eV for La on O (4+, spin 1/2), −7.70 eV for Ta on O (6+, spin 1/2), −4.08 eV for interstitial Ta (4+, spin 1/2), −4.16 eV for Ta on O (5+), −2.06 eV for La on O (3+), −0.96 eV for Ta on La (2+), −0.52 eV for Ta on O (4+, spin 1/2), 3.17 eV for Ta on O (3+), 2.21 eV for Ta on La (+, spin 1/2), 6.85 eV for Ta on O (2+, spin 1/2) and 10.83 eV for Ta on O (+). Interstitial La (3+) has 12 O at 2.62 to 2.82 Å.", "n-type limit: not settled, since a calculation gave no energy for interstitial O (2−), which might pin first. The structures that did settle put it at −0.21 eV or more, counted from the conduction-band bottom into the gap. Only with the Fermi level at that value would the La vacancy (3−) cost nothing. This is with chemical potentials, counted from the elements at 0 K, of −3.63 eV for La, 0.00 eV for Ta and −4.37 eV for O, in equilibrium with elemental Ta, solid LaTa₇O₁₉ from the Materials Project and solid LaTaO₄ from the Materials Project.", "In that growth, with the Fermi level at the conduction-band bottom, the formation energies, in the order in which the acceptors would pin it, are 0.64 eV for the La vacancy (3−), 2.97 eV for O on La (5−), 4.84 eV for the Ta vacancy (5−), 5.10 eV for O on La (4−, spin 1/2), 2.80 eV for La on Ta (2−), 3.57 eV for the La vacancy (2−, spin 1/2), 10.60 eV for O on Ta (5−), 6.37 eV for O on La (3−), 12.64 eV for O on Ta (4−, spin 1/2), 13.60 eV for O on Ta (3−), 15.49 eV for O on Ta (2−, spin 1/2), 11.99 eV for O on La (−) and 18.75 eV for O on Ta (−). Around the La vacancy (3−), its 12 nearest O (at first 2.61 to 2.79 Å away) move about 0.15 Å outwards.", "O on La (+), O on Ta (+) and O on La (2−) are left out, since each doesn't hold that charge here, and takes electrons from the valence band or from distant atoms. La on O (+), O on Ta (7−), O on Ta (6−), La on O (−) and Ta on O (−) are left out, since each doesn't hold that charge here, and gives electrons to the conduction band or to distant atoms. Whether a defect holds a charge was tested only in PBEsol or r²SCAN, so a state that is left out might be held with the Fermi level between r²SCAN's band edge and HSE06's.", "The remaining notes are on the crystal's structure and ground state.", "The crystal lies 16 meV per atom above another structure of this formula, one built by analogy with a form of PrTa₃O₉, in space group P2_1/m.", "Another structure of this formula, a measured one (COD 1540895) in space group Pnma, lies 12 meV per atom below the crystal."]}, "run_times": {"this_property": ["Our DFT code, r²SCAN single point (26 atoms, 36 k-points): 16 s on 4 vCPUs (AMD EPYC).", "Our DFT code, HSE06 single point with band energies (26 atoms, 36 k-points, bands at 4 k-points): 4.8 min on 16 vCPUs (AMD EPYC).", "Our DFT code, r²SCAN single point with band energies (26 atoms, 72 k-points, bands at 4 k-points): 10 s on 16 vCPUs (AMD EPYC).", "Our DFT code, r²SCAN DFPT Γ-point phonons, permittivity and Born charges with their ground state (26 atoms, 36 k-points, further k-points of its own for the field's response): 1.9 min on 16 vCPUs (AMD EPYC).", "Our DFT code, r²SCAN DFPT Γ-point phonons with their ground state (26 atoms, 108 k-points): 2.4 min on 16 vCPUs (AMD EPYC).", "pydefect, finite-size charge corrections, 130 runs: 2 to 5 s each on 4 vCPUs, summing to 4.9 min.", "Its runs, timed or not, include those on the perfect crystal, and any on an element, but not those behind its hull of competing phases."]}}